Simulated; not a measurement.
{"formula": "YbB6", "space_group": "Pm-3m", "property": "relaxed structure and ground state", "method": {"name": "r²SCANh", "program": "dft", "in_general": "The crystal is relaxed with density functional theory in a plane-wave PAW code, using r²SCANh, a hybrid of r²SCAN with a tenth of exact exchange, with spin. DFT starts from a learned potential's guess (PET-MAD or PET-OMat) where that lies near the starting structure, and from the starting structure too where the guess goes far. A few collinear magnetic orders are tried wherever a moment survives, and the relaxation keeps the starting symmetry unless such an order lowers it. All this is at 0 K, for perfectly ordered crystals, without zero-point energy, spin–orbit coupling, a Hubbard U or long-range dispersion forces. Here r²SCAN relaxes each crystal first and searches its magnetic orders. r²SCANh then relaxes it again on a coarser k-mesh, and its energy is corrected to the usual mesh by the change that r²SCAN shows between the two. That leaves an error of about 2 meV per atom in an insulator, and up to 20 in a metal. Where both functionals give a crystal no moments and a gap of over 0.15 eV, and r²SCAN shows that the coarser mesh displaces its structure, that is corrected in the same way."}, "notes": ["Yb's 4f electrons are in the valence. Functionals often place such levels poorly, and we haven't tested r²SCANh on them."], "structure": {"cell": {"a": 4.117}, "sites": [["Yb", "1a", 0, 0, 0], ["B", "6f", 0.2013, 0.5, 0.5]], "relaxed_in": "r²SCANh", "starting_structure": "a calculated one from the Materials Project", "before_relaxation": {"space_group": "Pm-3m", "cell": {"a": 4.128}, "sites": [["Yb", "1a", 0, 0, 0], ["B", "6f", 0.2014, 0.5, 0.5]]}}, "values": {"volume_Å3_per_atom": 9.97, "density_g_per_cm3": 5.66, "formation_energy_eV_per_atom": -0.495, "band_gap_eV": 0.0, "magnetic_order": "none"}, "notes_on_the_results": {"notes": ["Relaxed YbB₆: space group Pm-3m, 7 atoms in the primitive cell, 9.97 Å³ per atom, 5.66 g/cm³", "Neighbours: Yb has 24 B at 3.03 Å. B has 5 B (1 at 1.66 and 4 at 1.74 Å) and 4 Yb at 3.03 Å.", "Formation energy: −0.495 eV per atom, from fcc Yb (space group Fm-3m) and α-rhombohedral B (space group R-3m).", "Magnetism: no moments.", "r²SCAN had relaxed the crystal to 9.92 Å³ per atom.", "Band gap (r²SCANh): none, or under 0.05 eV. The band edges aren't followed once the gap has closed, so how far the bands overlap or have crossed is unknown."]}, "run_times": {"this_calculation": ["r²SCAN single point, 7 runs (7 atoms): from 2 s (864 k-points) to 5 s (500 k-points, spin-polarised, light settings) on 4 vCPUs (AMD EPYC), summing to 22 s.", "r²SCAN relaxation (7 atoms, 256 k-points, 5 steps): 4 s on 4 vCPUs (AMD EPYC).", "r²SCANh relaxation (7 atoms, 256 k-points, 4 steps): 39 s on 16 vCPUs (AMD EPYC).", "r²SCAN single point with band energies, 4 runs (7 atoms, 686 k-points): from 2 s (bands at 25 k-points) to 7 s (bands at 389 k-points) on 4 vCPUs, summing to 16 s.", "r²SCANh single point (7 atoms, 256 k-points): 7 s on 16 vCPUs (AMD EPYC).", "r²SCANh single point with band energies, 3 runs (7 atoms, 256 k-points): from 41 s (bands at 9 k-points) to 89 s (bands at 8 k-points) on 16 vCPUs, summing to 3.0 min.", "Together these used 63 vCPU-minutes."]}}